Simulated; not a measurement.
{"film": "amorphous In–Ga–Zn oxide (In:Ga:Zn = 1:3:2)", "defect": "an oxygen vacancy", "series": "Oxygen vacancies in amorphous In–Ga–Zn oxide (In:Ga:Zn = 1:3:2), from site to site", "method": "Plane-wave PAW DFT in our DFT code, at the one k-point (¼, ¼, ¼) and at the film's own fixed lattice. r²SCAN found the structures, with the middle of a smooth cutoff at 330 eV in the searches and then at 540 eV. HSE06, DD-PBE0 and HISS are single points at those structures, at 510 eV. DD-PBE0 has 1/ε∞ = 0.294 of exact exchange, by the film's calculated ε∞, and HISS is a double range-separated hybrid. An even number of electrons was relaxed without spin, and then tested for a lower magnetic state in r²SCAN, but in the hybrids only at saddles with a narrow gap. \"HSE06, relaxed\" is no single point, but has each structure converged again in HSE06. At each charge DFT relaxed starting structures about the site, and for a full shell that stayed there a learned potential proposed more. The lowest form at the site was taken, which needn't be the lowest in the cell. Where hops were searched, it then settled, step by step, into any lower minimum that it reaches with its electrons kept, either over less than 0.2 eV or, if that minimum is no hop away, by a way no higher than its lowest hop. Values are for the settled form unless they say otherwise. A vacancy lies at that O site of the perfect film which is left over when all O are matched to those by the least movement, so it can move while trapped electrons stay on some of the same metals. An ionised one often settles at another site, and its main level then includes that move. Annealing, which wasn't done, would let an ionised one find lower sites and the glass close up further about it, and so raise its levels. A formation energy has the Fermi level at the conduction edge, counts O from ½O₂ and H from ½H₂ at rest, and has Kumagai and Oba's correction for a charge's images. A level (q/q′) is the Fermi level at which those charges tie. Levels are counted from the same method's conduction edge in the perfect cell, with its atoms at rest, so a negative one is in the gap and a positive one in the band. That edge is at Γ, from a 2×2×2 mesh. Electrons that spread over more than a quarter of the atoms are the band's, and give no value. Atoms' shares and charges, lengths and harmonic wavenumbers are r²SCAN's. A free energy adds the ideal gas and three modes for each atom that comes or goes, and no other change in the film's vibrations or edges. To see whether the glass itself had relaxed, each full shell's form was undone, with any missing O put back in the best of up to 25 holes. A form one hop away wasn't, and may include such a gain. It's the end of one of the lowest few hops, and others may end lower. In, Ga and Zn count as bonded to O within 2.65, 2.35 and 2.5 Å, and to H within 2.45, 2.2 and 2.25. A bond to O is broken or made if it passes that by 0.15 Å on both sides. Coordinates are in Å from the O, the vacant site, the H or the middle of two H.", "film's_making": "The film is modelled by 8 cubic, periodic and stoichiometric cells of 168 atoms, with no surface and no hydrogen of their own. A learned potential cooled each from a melt, at 10 K/ps from 1,900 to 700 K, at no pressure. r²SCAN relaxed the cells to zero pressure, though a cube keeps a shear stress of about 1 GPa, and aged them: it put a vacancy (neutral, and +2) or a proton at each O, or a hydride beside each metal atom, relaxed, undid that and relaxed again, and kept any form that was over 0.04 eV lower with no O–O or metal–metal bond. A wider search can still find lower ones. A sputtered or ALD film isn't made so, and its structure may differ.", "known_errors": "At 34 sites r²SCAN's search was repeated with twice the effort and another seed. Of their 60 forms, 49 kept their energy within 0.05 eV. Seven came out lower, by up to 0.4 eV (about 30% of r²SCAN's gap), and four higher, by up to 0.75. Forms in five compositions were relaxed again in cells eight times as large, in r²SCAN at the lower cutoff and with no new search. Some bare vacancies then gave their electrons to the band, and fell by 0.4 to 1.5 eV (30% of r²SCAN's gap or more), so the small cell can hold forms that a film wouldn't. They were all three neutral ones whose filled level lay within 0.3 eV of the conduction edge, three of 13 from there to 0.7, and seven of nine at +1 within 0.6, but none of 13 deeper forms. With electrons kept at the defect, 39 levels moved by 0.05 eV (root mean square; 4% of that gap), and 81 formation energies by 0.06, but 20 others, in which more than five atoms move over 0.5 Å, by 0.18 (15%). At the same structures, 16 r²SCAN levels differed in VASP by 0.04 eV, and 40 formation energies by 0.07 (root mean squares; 3 and 5% of the gap). From each method's conduction edge, 29 levels lay on average 0.57 eV higher in r²SCAN than in the RPA with G₀W₀'s edge, and 0.40 higher in HSE06 (19 and 14% of G₀W₀'s gap). DD-PBE0's and HISS's differed from the RPA's by 2 and 5% of it (root mean squares), though their gaps are 17% wider. Where the ionised vacancy barely stays at its site, how far it settles depends on the search. ", "lab_check": "We found no measured thermodynamic level or formation energy of this defect in an amorphous film, so those and their trends with composition are unchecked. In crystalline ZnO, each method makes the vacancy deep, with no stable +1 charge, as is observed. Its filled level's depth there was 32% (1.0 eV) less than its absorption peak's energy in HSE06, which misses our bar of 0.8 eV, and 9 to 11% less in DD-PBE0 and HISS. With no bar set, 53 neutral vacancies' filled levels in amorphous InGaZnO₄ were compared with the mean optical depths of states in two sorts of transistor, which were put down to vacancies only by comparison with DFT. On average HSE06's were 17 and 31% too shallow, DD-PBE0's 36 and 13% too deep, and HISS's within 15%. HSE06's gap of amorphous InGaZnO₄ is 21% under measured ones, and DD-PBE0's and HISS's are 8 to 9% over.", "cell": {"atoms": "In12 Ga36 Zn24 O96", "side_Å": 12.81, "film's_density_g/cm³": 5.48}, "site": "cell 2, site 85 (GaZn3), an O that was chosen at random, apart from its cell's others", "that_O_in_the_perfect_film": {"its_metals_(and_how_many_O_each_has)": "Ga at 1.82 Å (4 O), Zn at 1.99 Å (5 O), Zn at 2.00 Å (5 O), Zn at 2.02 Å (6 O)", "Bader_charge_e": -1.3, "electron's_potential_energy_over_the_mean_at_O_eV": 0.39, "atoms_within_3.5_Å_xyz": "O 0.00 0.00 0.00; Ga -0.69 1.33 -1.04; Zn 1.41 0.44 1.34; Zn -1.41 -1.12 0.86; Zn 1.35 -0.68 -1.35; O 0.32 -1.50 2.25; O 0.83 1.45 -2.16; O -2.68 0.23 0.62; O 2.80 0.34 -0.28; O -0.33 -1.45 -2.52; O -0.89 2.84 0.05; O -0.85 -2.86 0.09; O 0.66 2.03 2.15; O 2.04 -2.25 -0.17; Ga 0.78 -2.80 1.03; O -2.32 0.98 -1.99"}, "cell's_gap_eV": {"r²SCAN": 1.63, "HSE06": 2.78, "DD-PBE0": 3.92, "HISS": 3.7, "HSE06, relaxed": 2.83}, "calculated_static_permittivity_in_the_correction": 11.3, "charges": [{"charge": "+2", "starting_structures": "26, of which 1 went to another place or bonding", "has_settled_at_another_O_site": {"its_metals_(and_how_many_O_each_has)": "Ga at 1.90 Å (5 O), In at 2.09 Å (5 O), In at 2.22 Å (6 O)", "Bader_charge_e": -1.29, "electron's_potential_energy_over_the_mean_at_O_eV": 0.6}, "from_the_chosen_site_Å": 5.2, "film's_change": {"furthest_move": "O by 2.28 Å", "move_over_0.5_Å": "5 O, 2 Zn and 2 In", "bonds_broken": "4 In–O, 1 Ga–O and 4 Zn–O", "bonds_made": "3 In–O, 1 Ga–O and 4 Zn–O"}, "atoms_within_3.5_Å_xyz": "O 1.40 -0.77 0.15; In -0.10 -0.71 1.54; O -0.73 1.37 1.36; Ga 1.20 -0.98 -1.63; O -0.38 -0.80 -2.55; O -1.95 -1.67 1.01; In -1.76 2.28 -0.27; Ga 0.85 2.04 2.15; O 2.21 2.24 0.97; O -0.03 3.26 -0.68; O 0.77 0.47 3.25; Zn 1.89 2.71 -0.93", "of_which_the_images'_correction_in_r²SCAN_eV": 0.45, "a_lower_form_one_hop_away": {"hop": "the vacancy moves", "barrier_in_r²SCAN_eV": 0.51}}, {"charge": "+1", "starting_structures": "3, of which 3 gave electrons to the conduction band", "no_form": "r²SCAN found none here, and the hybrids weren't tried."}, {"charge": "0", "starting_structures": "39, of which 7 gave electrons to the conduction band", "trapped_electrons": {"of_the_highest_filled_level": "Ga with 3 O has 18% (and gains 0.70 e), Zn with 3 O has 16% (and gains 0.41 e), Zn with 5 O has 5% (and gains 0.09 e)", "closest_of_those_metals": "Ga–Zn at 2.44 Å, against 3.18 in the perfect film"}, "film's_change": {"furthest_move": "Zn by 0.62 Å", "move_over_0.5_Å": "1 Zn", "bonds_broken": "1 Zn–O"}, "atoms_within_3.5_Å_xyz": "Zn -1.05 -0.80 0.48; Ga -0.63 1.18 -0.90; Zn 1.44 0.45 1.37; Zn 1.32 -0.66 -1.42; O 0.21 -1.35 2.12; O 0.84 1.39 -2.12; O 2.67 0.33 -0.24; O -2.70 0.07 0.67; O -0.84 -2.74 0.02; O -0.32 -1.42 -2.52; O -0.86 2.82 0.07; O 1.98 -2.21 -0.18; O 0.66 2.00 2.16; Ga 0.73 -2.78 1.03; O -2.35 0.99 -1.93", "trapped_electrons'_Kohn–Sham_level_eV": {"r²SCAN": -0.83, "HSE06": -1.51, "DD-PBE0": -2.51, "HISS": -2.07, "HSE06, relaxed": -1.6}}], "notes": ["At charge +2, it settled further once its search was pooled with another in this cell.", "In DD-PBE0, the other charge is the stable one after that hop."], "note_on_the_runs": "A run of rough relaxations has up to four, with the time of all and the steps of the longest.", "run_times": ["rough r²SCAN relaxations of a search, in our DFT code, 30 runs (167 to 168 atoms): 31 to 835 s each on 8 vCPUs (AMD EPYC, Intel Xeon).", "relaxations with a learned potential, and not DFT, 2 runs (167 atoms): 5 to 6 s each on one shared H100.", "rough r²SCAN relaxations of a search, in our DFT code, 7 runs (168 atoms): 159 to 2,823 s each on 4 vCPUs (AMD EPYC 9755, Intel Xeon).", "r²SCAN relaxation and single point, in our DFT code, 5 runs (167 to 168 atoms): 171 to 311 s each on 8 vCPUs (AMD EPYC, AMD EPYC 9755, Intel Xeon).", "single points in HSE06, DD-PBE0, HISS, with the search for lower states, in our DFT code (167 atoms): 37 s on one H100.", "HSE06 relaxation and single point, in our DFT code, 2 runs (167 to 168 atoms): 20 to 21 s each on one H100.", "single points in HSE06, DD-PBE0, HISS, with the search for lower states, in our DFT code, 3 runs (167 to 168 atoms): 40 to 50 s each on one H200.", "HSE06 relaxation and single point, in our DFT code, 2 runs (167 atoms): 21 to 22 s each on one H200.", "the molecule O₂ in each method, in our DFT code (2 atoms): 68 s on one H200.", "r²SCAN force constants by finite differences, in our DFT code (168 atoms): 270 s on 8 vCPUs (Intel Xeon).", "single points in r²SCAN, HSE06, DD-PBE0, HISS, with the search for lower states, in our DFT code (168 atoms): 127 s on one H200.", "single points in HSE06, with the search for lower states, in our DFT code (168 atoms): 43 s on one H200."]}